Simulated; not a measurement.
{"formula": "AgInTe2", "space_group": "I-42d", "property": "point defect", "of": {"defect": "interstitial H"}, "method": {"name": "DD-RSH-CAM supercell at one k-point, with the atoms held where r²SCAN+rVV10 left them after a search in PBEsol, and corrected for its size", "program": "VASP 6.6.1, with our DFT code for the band gap and the permittivities, and pydefect 0.10.1 for the correction", "known_error": "Hydrogen's levels were 0.13 eV from measured ones on average in eight semiconductors."}, "notes": ["Charges from +1 to −1 were calculated, in a supercell of 48 atoms whose images lie 12.1 Å apart. There, at one mean-value k-point, away from Γ, VASP relaxed eleven defect structures with PBEsol, and then, with r²SCAN+rVV10, the best at each charge that the defect held. A relaxation stops, often at its first step in the second functional, once it is predicted to gain under 4 meV more in the first or 8 meV in the second, and that gain is counted. One that runs out of steps may have up to 50 meV left. The size correction (after Kumagai and Oba) uses a static permittivity of 11.9 to 12.6 by axis.", "Only its likeliest places were calculated, so a lower one may have been missed. Only the nearest neighbours are listed, so longer bonds may be left out.", "The remaining notes are on the crystal's structure and ground state.", "r²SCAN+rVV10 puts Cu's and Ag's filled d levels too high, so such a compound's gap is typically 0.6 to 1.1 eV too narrow, and can close.", "With spin–orbit coupling a gap in r²SCAN+rVV10 is usually too narrow, so it needn't be nearer the real one than the gap without."], "caution": "Some of these results are doubtful; see the notes after them.", "structure": {"cell": {"a": 6.476, "c": 12.758}, "sites": [["Ag", "4a", 0, 0, 0], ["In", "4b", 0, 0, 0.5], ["Te", "8d", 0.2457, 0.25, 0.125]], "relaxed_in": "r²SCAN+rVV10", "starting_structure": "a measured one from the Crystallography Open Database"}, "values": {"host_band_gap_eV": 1.26, "stable_charges": [1, -1], "transition_levels": [{"charges": "+1/-1", "above_valence_band_eV": 0.97, "below_conduction_band_eV": 0.29}]}, "ground_state": {"method": "r²SCAN+rVV10", "program": "our DFT code", "energy_above_hull_meV_per_atom": 0, "magnetic_order": "none"}, "notes_on_the_results": {"notes": ["VASP then ran DD-RSH-CAM on two of the defect's structures and on the perfect cell, with the atoms held. Those are the states that were stable in r²SCAN or might become so, and the hybrid hasn't tested any other charge. The valence-band top is the perfect cell's highest level, moved by r²SCAN's step from its k-point to the true top, and the gap of 1.3 eV is DD-RSH-CAM's by our DFT code. These values leave out spin–orbit coupling, which narrows the ground state's gap by 0.19 eV. DD-RSH-CAM's share of exact exchange falls from 100% at short range to 10% at long range, which is the inverse of the crystal's electronic permittivity, and is half way between at 0.4 Å.", "As the Fermi level rises through the gap, the defect's charge goes from +1 to −1. (+1/−1) lies 0.97 eV above the valence-band top and 0.29 eV below the conduction-band bottom. It takes more than one electron at once (negative U), and there the charge 0 lies 0.28 eV higher by a hydrogen-like estimate.", "Counting from the valence-band top, the study from r²SCAN+rVV10's energies, in HSE06's gap of 1.0 eV, has (+1/−1) at 0.75 eV. That puts (+1/−1) 0.24 eV below HSE06's conduction-band bottom.", "At a charge of +1, it has 1 Te at 1.75 Å and 1 Ag at 1.96 Å. At a charge of −1, it has 2 In at 1.93 to 1.99 Å.", "At a charge of +1, DD-RSH-CAM leaves a force of 0.8 eV/Å, net of any in the perfect cell, on an atom, so that state might gain up to some tenths of an eV by relaxing."]}, "run_times": {"this_property": ["Our DFT code, r²SCAN DFPT permittivity and Born charges with their ground state (8 atoms, 147 k-points, 147-point k-mesh for the density and further k-points of its own for the field's response): 97 s on 4 vCPUs (AMD EPYC 9R45).", "Our DFT code, RPA@r²SCAN dielectric matrix at one q-point with its ground state (8 atoms, 4 k-points, 1,116 empty bands, 150 eV screening cutoff): 30 s on 16 vCPUs (AMD EPYC).", "Our DFT code, DD-RSH-CAM single point (8 atoms, 75 k-points): 57 s on 16 vCPUs (AMD EPYC).", "Our DFT code, r²SCAN single point, 2 runs (8 atoms): 7 s (32 k-points) and 9 s (147 k-points) on 4 vCPUs (Intel Xeon 6975P-C).", "Our DFT code, r²SCAN single point with band energies, 3 runs (8 atoms): from 8 s (5×5×5 k-mesh, bands at 3 k-points) to 17 s (5×5×5 k-mesh, bands at 61 k-points) on 4 vCPUs, summing to 37 s.", "Our DFT code, HSE06 single point, 2 runs (8 atoms, 75 k-points): 43 to 45 s each on 16 vCPUs (AMD EPYC).", "Our DFT code, r²SCAN DFPT Γ-point phonons, permittivity and Born charges with their ground state (8 atoms, 147 k-points, 147-point k-mesh for the density and further k-points of its own for the field's response): 68 s on 16 vCPUs (AMD EPYC).", "pydefect, finite-size charge corrections, 17 runs: 2 to 3 s each on 4 vCPUs, summing to 41 s.", "Its runs, timed or not, include those on the perfect crystal, and the semilocal search for the defect's structures."]}}